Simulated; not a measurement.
{"formula": "YH2Br", "space_group": "P-3m1", "property": "effective masses", "method": {"name": "r²SCAN+rVV10 without spin–orbit coupling or phonons, as the bare bands' conductivity masses, averaged over each edge's carriers at 300 K", "program": "The DFT code and BoltzTraP2 26.3.1", "known_error": "In our tests against HSE06 with spin–orbit coupling, r²SCAN's mean masses were 8% off for the electrons of 12 semiconductors and 13% off for the holes of nine, which were mostly too light."}, "notes": ["A carrier's mass is the harmonic mean over directions.", "The distance to the next band is the least at one k-point, among the states within 0.1 eV of the edge.", "Values are capped at 50 mₑ. A heavier mass is only rough, and the interpolation's noise can make it far too light.", "The remaining notes are on the crystal's structure and ground state.", "The gap in r²SCAN+rVV10 is typically 20 to 30% too narrow, by our tests."], "values": {"electron_mass_mₑ": 0.95, "electron_masses_by_direction_mₑ": {"in the ab plane": 0.94, "along c": 0.96}, "electron_density_of_states_mass_mₑ": 2.2, "effective_density_of_conduction_states_at_300_K_per_cm3": 8e+19, "conduction_bottom_at": "K", "distance_to_the_next_conduction_band_eV": 0.47, "hole_mass_mₑ": 0.29, "hole_masses_by_direction_mₑ": {"in the ab plane": 0.19, "along c": "over 50"}, "hole_density_of_states_mass_mₑ": 0.7, "effective_density_of_valence_states_at_300_K_per_cm3": 1.5e+19, "valence_top_at": "Γ", "distance_to_the_next_valence_band_eV": 1.65}, "structure": {"cell": {"a": 3.742, "c": 10.302}, "sites": [["Y", "2d", "1/3", "2/3", 0.1553], ["H", "2c", 0, 0, 0.1365], ["H", "2d", "1/3", "2/3", 0.9401], ["Br", "2d", "1/3", "2/3", 0.6565]], "relaxed_in": "r²SCAN+rVV10", "starting_structure": "a calculated one from the Alexandria database"}, "ground_state": {"method": "r²SCAN+rVV10", "program": "dft", "energy_above_hull_meV_per_atom": 0, "magnetic_order": "none"}, "notes_on_the_results": {"notes": ["Holes, whose edge lies at Γ: 0.19 mₑ in the ab plane and 70 along c, with a harmonic mean of 0.29. Their density-of-states mass, with all bands and valleys, is 0.70 mₑ. At the edge's own wavevector, the next band lies 1.98 eV lower. Among the states within 0.1 eV of the edge, that vertical distance falls to about 1.65 eV."]}, "run_times": {"this_property": ["r²SCAN+rVV10 single point with band energies, 2 runs (8 atoms, 72 k-points): 5 s (bands at 58 k-points) and 8 s (bands at 69 k-points) on 4 vCPUs (AMD EPYC).", "r²SCAN+rVV10 single point with band energies, 4 runs (8 atoms, 72 k-points): from 5 s (bands at 320 k-points) to 14 s (bands at 273 k-points) on 16 vCPUs, summing to 37 s.", "BoltzTraP2, band interpolation and Boltzmann transport (8 atoms, 5 bands, 608 irreducible k-points): 53 s on 4 vCPUs (AMD EPYC).", "Together these used 14 vCPU-minutes."]}}